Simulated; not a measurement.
{"formula": "InI", "space_group": "Cmcm", "property": "the electronic and static permittivities, Born charges and optical vibrations at Γ", "method": {"name": "the dielectric response, starting from the crystal as relaxed in BLYP", "program": "our DFT code", "run_in": "BLYP", "as_run": ["Our DFT code calculated the response to a field and the vibrations at Γ by perturbation theory in BLYP, for the relaxed crystal."], "by_quantity": ["birefringence: BLYP, of the electrons alone, at long wavelengths; in size", "refractive index: BLYP, of the electrons alone, at long wavelengths"], "in_general": "Perturbation theory gives the electronic permittivity and, except in most magnets, the Born charges. Where it can't take the ground state's functional, another stands in. Harmonic vibrations give the ions' part. Against measurements, r²SCAN's electronic permittivity was typically 5% off (HSE06's 2%), at worst 31% high or 66% low, and the top frequency 3%. Across 120 crystals, r²SCAN's static permittivity was typically 4% off below 20, and 21% above. Our DFT code gives the electrons' response and force constants. A repeat uses VASP. Our own scripts take slopes where runs give only forces or Berry phases, impose symmetry and sum rules, find the modes, and apply Gonze and Lee's formulas."}, "notes": ["Our DFT code calculated the response to a field and the vibrations at Γ by perturbation theory in BLYP, for the relaxed crystal."], "structure": {"cell": {"a": 5.161, "b": 22.793, "c": 5.162}, "sites": [["In", "4c", 0, 0.1754, 0.25], ["I", "4c", 0, 0.3211, 0.25]], "relaxed_in": "BLYP", "starting_structure": "a measured one from the Crystallography Open Database"}, "values": {"electronic_permittivity": 3.34, "static_permittivity": 26.6, "refractive_index": 1.827, "birefringence": 0.595, "lowest_optical_vibration_at_Γ_in_cm⁻¹": 24, "highest_vibration_at_Γ_without_the_longitudinal_shift_in_cm⁻¹": 89, "highest_vibration_at_Γ_with_the_longitudinal_shift_in_cm⁻¹": 95}, "notes_on_the_results": {"notes": ["Electronic permittivity ε∞, with the ions held: 4.01 along a, 1.98 along b and 4.01 along c, with a mean of 3.34. Well below the gap and above the vibrations, the mean gives a refractive index of 1.827, and the birefringence is 0.595. Light that passes straight through the layers has indices of 2.003 and 2.003, which differ by 0.000.", "Born charges in e, as means over directions: In +1.61 (principal values +0.65, +2.09 and +2.09), I −1.61 (principal values −2.09, −2.09 and −0.65).", "Static permittivity, with the ions free and the cell held: 38.5 along a, 2.27 along b and 39.0 along c, with a mean of 26.6. For a field straight across the layers it is 2.27. Of the 23.2 that the ions add to the mean, 11.7 comes from the vibration at 26 cm⁻¹ (kinetic energy 53% In and 47% I) and 11.5 from that at 26 cm⁻¹ (53% In and 47% I). The polar vibrations' mean frequency, weighted by what each adds and taken over inverse squares, is 26 cm⁻¹.", "Optical vibrations at Γ, without the longitudinal shift, in cm⁻¹: 24, 24, 26*, 26*, 28, 28, 34, 65, 89*. Those marked * are infrared-active. The lowest one's kinetic energy is 98% In, and the highest one's 53% In and 47% I. With the field that a long polar wave brings, the highest frequency in any direction is 95 cm⁻¹."]}, "run_times": {"this_calculation": ["Our DFT code, BLYP DFPT Γ-point phonons, permittivity and Born charges with their ground state (4 atoms, 60 k-points, 120-point k-mesh for the field's response in a reduced basis): 2.7 min on 4 vCPUs (Intel Xeon)."]}}